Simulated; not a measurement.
{"material": "MoN on Ge(111)", "family": "metallic compounds on silicon and germanium", "design": {"semiconductor": "Ge", "face": "(111)", "contact": "MoN"}, "name": "MoN on Ge(111)", "semiconductor": "Ge", "semiconductor_face": "(111)", "contact": "MoN", "contact_structure": "rock salt", "contact_space_group": "Fm-3m", "spin": "none, so any magnetic order is left out", "terminating_element": null, "segregated_element": null, "method": "Periodic cells of alternating semiconductor and contact, each with two interfaces and its own orientation of the contact, which takes the strain. The learned potential PET-MAD chose each cell's endings and arrangement. Our DFT code then relaxed all but the semiconductor's middle in r²SCAN (PAW, 480 eV). A barrier joins r²SCAN's Fermi level to the bulk's HSE06 band edges through the electrostatic potential in that middle, with spin–orbit coupling in the valence edge. It and the interface energy are means of the cell's two interfaces. The interface energy is against the bulk semiconductor and a bulk supercell of the strained contact that is free to distort, at the chemical potentials given, which are in the middle of any range that is left free, and against the pure element for any added atoms. That supercell has the area in which the cell was searched, and is at least 8 Å thick. The interface energy with no reservoir has each cell at the potentials that favour it least, of those that the two crystals allow. A relaxation has settled once its forces are under 0.12 eV/Å and the next step promises under 0.03 eV, or once they are under 0.35 eV/Å and two steps have gained under 0.03 eV.", "check_against_measurements": {"summary": "This method failed its comparison with measurements on such contacts. Against published barriers of 12 compound contacts on Si and Ge, half of them sputtered nitrides and most with one reading, it was 0.30 eV off (root mean square). The difference between two contacts was 0.36 eV off, which is worse than the 0.26 eV of predicting none, and had the right sign in only 7 of 18 pairs that differ by 0.2 eV or more. Three of the nitrides, including the worst miss, had an amorphous layer at the interface, which the calculation lacks, but it fails without them too. SiGe and interface energies are unchecked. So these values are this method's, and aren't known to be a real contact's.", "properties": {}}, "known_limit": "In the comparison with measurements, six of the seven contacts on Ge whose electron barriers were calculated under 0.35 eV measure 0.49 to 0.60 eV. So a low calculated electron barrier on Ge, or a high one for holes, is probably not a real contact's.", "notes": ["every interface is clean and at 0 K; the search lets the outer 3 to 4 Å of each crystal mix, which for a reactive metal can take up most or all of the contact, as that may be only 11 Å thick", "the search is short and can miss the lowest arrangement, and the barriers have no image lowering or band bending", "the k-mesh is shifted to leave out the zone's centre, so states at a band's very edge aren't sampled; a negative barrier means that the Fermi level lies in the band, and its size is rough", "VASP supplied the band edges' small steps from the k-mesh to the true extrema, and the spin–orbit shift"], "caution": "Some of these results are doubtful; see the notes after them.", "electron_barrier_eV": 0.75, "hole_barrier_eV": -0.1, "hse06_band_gap_eV": 0.65, "interface_energy_J_per_m2": 0.56, "interface_energy_with_no_reservoir_J_per_m2": 0.64, "values_are": "means over the cells", "cells_without_a_result": 0, "barrier_standard_error_eV": 0.08, "barrier_standard_error_is": "from the 0.14 eV by which such a contact's cells usually scatter", "chemical_potentials_against_the_elements_eV": {"Ge": 0.0, "Mo": -0.08, "N": -0.08}, "cells": [{"contact_face": "(111)", "contact_strains_percent": [-0.8, -0.8], "area_angstrom2": 55.8, "formula": "Ge63Mo36N42", "electron_barrier_eV": 0.82, "hole_barrier_eV": -0.16, "interface_energy_J_per_m2": 0.69, "k_mesh": [4, 4, 1], "largest_force_eV_per_angstrom": 0.124, "relaxation_settled": true, "thickest_mixed_layer_angstrom": 0.0, "contact_atoms": 78, "contact_atoms_over_3.6_angstrom_from_the_semiconductors": 54, "structure_from_the_learned_potential": {"lattice_angstrom": [[8.027, 0.0, 0.0], [-4.013, 6.951, 0.0], [-3.778, 0.776, 40.619]], "species": ["N", "N", "N", "N", "N", "N", "N", "Mo", "Mo", "Mo", "Mo", "Mo", "Mo", "Mo", "N", "N", "N", "N", "N", "N", "N", "Ge", "Ge", "Ge", "Ge", "Ge", "Ge", "Ge", "Ge", "Ge", "Ge", "Ge", "Ge", "Ge", "Ge", "Ge", "Ge", "Ge", "Ge", "Ge", "Ge", "Ge", "Ge", "Ge", "Ge", "Ge", "Ge", "Ge", "Ge", "Ge", "Ge", "Ge", "Ge", "Ge", "Ge", "Ge", "Ge", "Ge", "Ge", "Ge", "Ge", "Ge", "Ge", "Ge", "Ge", "Ge", "Ge", "Ge", "Ge", "Ge", "Ge", "Ge", "Ge", "Ge", "Ge", "Ge", "Ge", "Ge", "Ge", "Ge", "Ge", "Ge", "Ge", "Ge", "Mo", "N", "N", "N", "N", "N", "N", "N", "Mo", "Mo", "Mo", "Mo", "Mo", "Mo", "Mo", "N", "N", "N", "N", "N", "N", "N", "Mo", "Mo", "Mo", "Mo", "Mo", "Mo", "Mo", "N", "N", "N", "N", "N", "N", "N", "Mo", "Mo", "Mo", "Mo", "Mo", "Mo", "Mo", "N", "N", "N", "N", "N", "N", "N", "Mo", "Mo", "Mo", "Mo", "Mo", "Mo", "Mo"], "cartesian_positions_angstrom": [[0.268, 0.669, -16.498], [0.794, 3.61, -16.482], [5.954, 2.683, -16.349], [1.428, 6.63, -16.344], [-1.563, 5.656, -16.352], [3.591, 4.625, -16.346], [3.084, 1.682, -16.344], [-0.258, 2.243, -15.099], [5.241, 4.229, -14.954], [3.303, 6.315, -14.987], [4.902, 1.456, -14.89], [1.798, 0.459, -14.959], [0.281, 5.151, -14.934], [2.323, 3.302, -14.918], [-0.962, 3.984, -14.122], [6.506, 0.976, -14.04], [-0.308, 6.959, -14.019], [2.006, 5.092, -13.824], [-3.009, 5.918, -13.771], [4.076, 2.941, -13.76], [1.187, 2.039, -13.655], [-0.188, 6.959, -12.02], [-2.345, 5.734, -11.946], [1.924, 5.638, -11.947], [4.082, 2.48, -11.884], [0.324, 2.201, -11.89], [-1.817, 3.429, -11.144], [3.835, 6.925, -10.964], [2.098, 3.474, -10.836], [-0.015, 6.954, -8.949], [-1.937, 3.456, -8.648], [7.985, 0.026, -8.527], [2.01, 3.471, -8.438], [5.916, 1.132, -7.797], [0.0, 4.735, -7.79], [2.069, 1.099, -7.79], [4.067, 4.63, -7.784], [2.007, 1.158, -5.325], [0.0, 4.634, -5.325], [6.02, 1.158, -5.325], [4.013, 4.634, -5.325], [4.013, 2.317, -4.506], [2.007, 5.793, -4.506], [0.0, 2.317, -4.506], [-2.007, 5.793, -4.506], [4.013, 2.317, -2.048], [2.007, 5.793, -2.048], [0.0, 2.317, -2.048], [-2.007, 5.793, -2.048], [-2.007, 3.476, -1.229], [-4.013, 6.951, -1.229], [2.007, 3.476, -1.229], [0.0, 6.951, -1.229], [6.02, 3.476, 1.229], [4.013, 6.951, 1.229], [2.007, 3.476, 1.229], [0.0, 6.951, 1.229], [0.0, 4.634, 2.048], [2.007, 1.158, 2.048], [4.013, 4.634, 2.048], [6.02, 1.158, 2.048], [0.0, 4.634, 4.506], [2.007, 1.158, 4.506], [4.013, 4.634, 4.506], [6.02, 1.158, 4.506], [2.007, 5.793, 5.325], [4.013, 2.317, 5.325], [-2.007, 5.793, 5.325], [0.0, 2.317, 5.325], [4.024, 2.281, 7.774], [2.024, 5.826, 7.773], [-0.045, 2.321, 7.772], [-2.013, 5.794, 7.844], [2.0, 3.476, 8.458], [5.984, 3.459, 8.692], [0.023, 6.932, 8.692], [-0.006, 0.036, 8.693], [2.007, 3.476, 10.837], [0.238, 6.936, 11.166], [5.884, 3.27, 11.168], [-0.118, 0.221, 11.17], [2.171, 1.229, 11.765], [-0.024, 4.446, 11.771], [3.864, 4.747, 11.769], [6.003, 1.16, 12.91], [2.458, 1.762, 13.654], [0.298, 3.917, 13.667], [3.243, 4.723, 13.656], [5.476, 2.793, 13.917], [0.84, 6.826, 13.928], [-0.338, 0.812, 13.911], [-2.033, 5.786, 14.128], [2.011, 3.465, 14.844], [1.38, 0.569, 14.898], [4.795, 4.377, 14.936], [-0.25, 5.454, 14.88], [4.089, 1.582, 14.981], [2.61, 6.232, 14.962], [-0.711, 2.619, 14.981], [5.999, 1.174, 16.363], [0.868, 2.188, 16.355], [3.676, 3.136, 16.4], [4.257, 6.068, 16.366], [1.434, 5.078, 16.32], [3.127, 0.229, 16.37], [-1.445, 4.106, 16.397], [4.877, 4.406, 17.698], [-0.342, 5.479, 17.586], [1.402, 0.498, 17.618], [-0.948, 2.48, 17.69], [2.57, 6.463, 17.642], [4.33, 1.509, 17.702], [1.986, 3.467, 17.666], [3.701, 3.131, 19.068], [-1.46, 4.139, 19.087], [4.323, 6.057, 18.935], [6.021, 1.144, 19.077], [1.317, 5.186, 18.826], [3.224, 0.199, 18.95], [0.684, 2.169, 18.934], [-1.916, 5.948, 20.306], [0.858, 6.559, 20.348], [2.421, 1.727, 20.233], [0.58, 3.817, 20.27], [-0.044, 0.678, 20.286], [5.514, 2.793, 20.647], [3.018, 4.943, 20.249], [4.721, 4.612, 21.394], [-0.301, 5.345, 21.642], [1.472, 0.498, 21.728], [-0.648, 2.446, 21.548], [2.633, 6.499, 21.648], [4.119, 1.391, 21.384], [2.118, 3.454, 21.635], [3.291, 0.089, 22.94], [6.302, 1.192, 22.922], [3.943, 3.1, 22.764], [1.566, 5.106, 22.985], [1.045, 2.122, 23.038], [-1.241, 3.98, 22.928], [4.418, 6.122, 23.007]]}, "structure_relaxed_in_r2scan": {"lattice_angstrom": [[8.027, 0.0, 0.0], [-4.013, 6.951, 0.0], [-3.824, 0.85, 40.654]], "species": ["N", "N", "N", "N", "N", "N", "N", "Mo", "Mo", "Mo", "Mo", "Mo", "Mo", "Mo", "N", "N", "N", "N", "N", "N", "N", "Ge", "Ge", "Ge", "Ge", "Ge", "Ge", "Ge", "Ge", "Ge", "Ge", "Ge", "Ge", "Ge", "Ge", "Ge", "Ge", "Ge", "Ge", "Ge", "Ge", "Ge", "Ge", "Ge", "Ge", "Ge", "Ge", "Ge", "Ge", "Ge", "Ge", "Ge", "Ge", "Ge", "Ge", "Ge", "Ge", "Ge", "Ge", "Ge", "Ge", "Ge", "Ge", "Ge", "Ge", "Ge", "Ge", "Ge", "Ge", "Ge", "Ge", "Ge", "Ge", "Ge", "Ge", "Ge", "Ge", "Ge", "Ge", "Ge", "Ge", "Ge", "Ge", "Ge", "Mo", "N", "N", "N", "N", "N", "N", "N", "Mo", "Mo", "Mo", "Mo", "Mo", "Mo", "Mo", "N", "N", "N", "N", "N", "N", "N", "Mo", "Mo", "Mo", "Mo", "Mo", "Mo", "Mo", "N", "N", "N", "N", "N", "N", "N", "Mo", "Mo", "Mo", "Mo", "Mo", "Mo", "Mo", "N", "N", "N", "N", "N", "N", "N", "Mo", "Mo", "Mo", "Mo", "Mo", "Mo", "Mo"], "cartesian_positions_angstrom": [[0.321, 0.654, -16.498], [0.872, 3.517, -16.517], [5.966, 2.586, -16.281], [1.477, 6.602, -16.329], [-1.499, 5.624, -16.372], [3.664, 4.614, -16.298], [3.166, 1.62, -16.287], [-0.211, 2.096, -15.104], [5.242, 4.13, -14.883], [3.398, 6.261, -14.906], [5.008, 1.464, -14.79], [1.842, 0.409, -14.914], [0.348, 5.154, -14.865], [2.331, 3.285, -14.837], [-0.893, 3.996, -14.2], [6.556, 0.895, -13.928], [-0.249, 6.93, -13.978], [2.06, 5.047, -13.742], [-2.94, 5.865, -13.718], [4.075, 2.895, -13.688], [1.236, 1.98, -13.638], [-0.138, 6.934, -11.932], [-2.284, 5.714, -11.896], [1.953, 5.612, -11.892], [4.102, 2.442, -11.814], [0.344, 2.154, -11.894], [-1.782, 3.399, -11.133], [3.873, 6.893, -10.952], [2.097, 3.432, -10.821], [0.003, 6.941, -8.931], [-1.918, 3.445, -8.626], [7.997, 0.019, -8.508], [2.015, 3.451, -8.419], [5.933, 1.127, -7.792], [0.01, 4.72, -7.786], [2.089, 1.08, -7.787], [4.074, 4.615, -7.787], [2.007, 1.158, -5.325], [0.0, 4.634, -5.325], [6.02, 1.158, -5.325], [4.013, 4.634, -5.325], [4.013, 2.317, -4.506], [2.007, 5.793, -4.506], [0.0, 2.317, -4.506], [-2.007, 5.793, -4.506], [4.013, 2.317, -2.048], [2.007, 5.793, -2.048], [0.0, 2.317, -2.048], [-2.007, 5.793, -2.048], [-2.007, 3.476, -1.229], [-4.013, 6.951, -1.229], [2.007, 3.476, -1.229], [0.0, 6.951, -1.229], [6.02, 3.476, 1.229], [4.013, 6.951, 1.229], [2.007, 3.476, 1.229], [0.0, 6.951, 1.229], [0.0, 4.634, 2.048], [2.007, 1.158, 2.048], [4.013, 4.634, 2.048], [6.02, 1.158, 2.048], [0.0, 4.634, 4.506], [2.007, 1.158, 4.506], [4.013, 4.634, 4.506], [6.02, 1.158, 4.506], [2.007, 5.793, 5.325], [4.013, 2.317, 5.325], [-2.007, 5.793, 5.325], [0.0, 2.317, 5.325], [4.028, 2.282, 7.766], [2.011, 5.838, 7.766], [-0.053, 2.334, 7.767], [-2.03, 5.806, 7.839], [2.008, 3.481, 8.433], [5.981, 3.472, 8.687], [0.015, 6.928, 8.686], [-0.015, 0.05, 8.688], [2.018, 3.489, 10.82], [0.227, 6.92, 11.178], [5.858, 3.302, 11.177], [-0.153, 0.273, 11.175], [2.186, 1.23, 11.767], [-0.011, 4.416, 11.769], [3.874, 4.793, 11.768], [6.0, 1.168, 12.922], [2.456, 1.804, 13.608], [0.311, 3.908, 13.623], [3.232, 4.748, 13.602], [5.424, 2.795, 13.873], [0.834, 6.826, 13.894], [-0.356, 0.848, 13.924], [-2.046, 5.812, 14.25], [2.039, 3.49, 14.764], [1.356, 0.618, 14.87], [4.719, 4.32, 14.934], [-0.229, 5.417, 14.858], [4.038, 1.569, 14.942], [2.604, 6.227, 14.923], [-0.783, 2.705, 14.975], [5.97, 1.203, 16.431], [0.845, 2.192, 16.397], [3.713, 3.137, 16.444], [4.17, 6.047, 16.398], [1.421, 5.096, 16.346], [3.159, 0.293, 16.407], [-1.438, 4.095, 16.464], [4.858, 4.4, 17.722], [-0.301, 5.515, 17.57], [1.351, 0.489, 17.543], [-0.935, 2.481, 17.713], [2.518, 6.491, 17.64], [4.304, 1.534, 17.74], [1.986, 3.475, 17.637], [3.645, 3.155, 19.032], [-1.511, 4.117, 19.115], [4.281, 6.137, 18.94], [5.978, 1.169, 19.095], [1.316, 5.159, 18.851], [3.102, 0.198, 18.927], [0.664, 2.144, 18.997], [-1.915, 5.986, 20.325], [0.807, 6.543, 20.352], [2.394, 1.741, 20.287], [0.57, 3.847, 20.344], [-0.059, 0.665, 20.365], [5.543, 2.813, 20.753], [2.995, 4.994, 20.302], [4.695, 4.658, 21.432], [-0.272, 5.385, 21.721], [1.485, 0.463, 21.787], [-0.649, 2.487, 21.68], [2.525, 6.509, 21.668], [4.099, 1.366, 21.419], [2.102, 3.487, 21.724], [3.292, 0.117, 23.032], [6.347, 1.199, 23.011], [3.968, 3.165, 22.749], [1.589, 5.106, 23.09], [1.044, 2.137, 23.1], [-1.17, 4.016, 23.035], [4.456, 6.117, 23.095]]}}, {"contact_face": "(111)", "contact_strains_percent": [-0.8, -0.8], "area_angstrom2": 55.8, "formula": "Ge64Mo35N42", "electron_barrier_eV": 0.79, "hole_barrier_eV": -0.14, "interface_energy_J_per_m2": 0.74, "k_mesh": [4, 4, 1], "largest_force_eV_per_angstrom": 0.089, "relaxation_settled": true, "thickest_mixed_layer_angstrom": 0.0, "contact_atoms": 77, "contact_atoms_over_3.6_angstrom_from_the_semiconductors": 51, "structure_from_the_learned_potential": {"lattice_angstrom": [[8.027, 0.0, 0.0], [-4.013, 6.951, 0.0], [-3.95, 3.01, 40.629]], "species": ["N", "N", "N", "N", "N", "N", "N", "Mo", "Mo", "Mo", "Mo", "Mo", "Mo", "Mo", "N", "N", "N", "N", "N", "N", "N", "Ge", "Ge", "Ge", "Ge", "Ge", "Ge", "Ge", "Ge", "Ge", "Ge", "Ge", "Ge", "Ge", "Ge", "Ge", "Ge", "Ge", "Ge", "Ge", "Ge", "Ge", "Ge", "Ge", "Ge", "Ge", "Ge", "Ge", "Ge", "Ge", "Ge", "Ge", "Ge", "Ge", "Ge", "Ge", "Ge", "Ge", "Ge", "Ge", "Ge", "Ge", "Ge", "Ge", "Ge", "Ge", "Ge", "Ge", "Ge", "Ge", "Ge", "Ge", "Ge", "Ge", "Ge", "Ge", "Ge", "Ge", "Ge", "Ge", "Ge", "Ge", "Ge", "Ge", "Ge", "N", "N", "N", "N", "N", "N", "N", "Mo", "Mo", "Mo", "Mo", "Mo", "Mo", "Mo", "N", "N", "N", "N", "N", "N", "N", "Mo", "Mo", "Mo", "Mo", "Mo", "Mo", "Mo", "N", "N", "N", "N", "N", "N", "N", "Mo", "Mo", "Mo", "Mo", "Mo", "Mo", "Mo", "N", "N", "N", "N", "N", "N", "N", "Mo", "Mo", "Mo", "Mo", "Mo", "Mo", "Mo"], "cartesian_positions_angstrom": [[4.751, 4.968, -16.429], [4.112, 2.111, -16.42], [-1.008, 2.983, -16.396], [-0.425, 5.874, -16.372], [1.354, 1.05, -16.442], [2.552, 6.893, -16.313], [1.846, 4.0, -16.369], [-0.261, 1.377, -15.023], [-2.28, 6.266, -15.033], [5.352, 3.507, -14.966], [3.174, 5.164, -14.958], [2.32, 2.458, -14.976], [0.11, 4.165, -14.942], [4.778, 0.315, -14.798], [3.053, 0.666, -14.192], [5.891, 1.653, -14.155], [1.383, 5.619, -13.863], [4.114, 6.66, -13.866], [-1.543, 4.824, -13.762], [3.697, 3.421, -13.743], [0.647, 2.622, -13.653], [1.778, 5.817, -11.958], [-1.775, 5.48, -11.927], [3.948, 2.662, -11.924], [0.221, 2.281, -11.815], [4.088, 6.756, -11.795], [3.912, 0.2, -11.154], [-1.889, 3.287, -10.952], [1.989, 3.62, -10.855], [4.026, 6.92, -8.917], [3.992, 0.06, -8.656], [6.031, 3.418, -8.526], [2.029, 3.499, -8.456], [6.087, 1.078, -7.796], [1.933, 1.126, -7.799], [4.052, 4.7, -7.781], [-0.012, 4.677, -7.784], [2.007, 1.158, -5.325], [0.0, 4.634, -5.325], [6.02, 1.158, -5.325], [4.013, 4.634, -5.325], [4.013, 2.317, -4.506], [2.007, 5.793, -4.506], [0.0, 2.317, -4.506], [-2.007, 5.793, -4.506], [4.013, 2.317, -2.048], [2.007, 5.793, -2.048], [0.0, 2.317, -2.048], [-2.007, 5.793, -2.048], [-2.007, 3.476, -1.229], [-4.013, 6.951, -1.229], [2.007, 3.476, -1.229], [0.0, 6.951, -1.229], [6.02, 3.476, 1.229], [4.013, 6.951, 1.229], [2.007, 3.476, 1.229], [0.0, 6.951, 1.229], [0.0, 4.634, 2.048], [2.007, 1.158, 2.048], [4.013, 4.634, 2.048], [6.02, 1.158, 2.048], [0.0, 4.634, 4.506], [2.007, 1.158, 4.506], [4.013, 4.634, 4.506], [6.02, 1.158, 4.506], [2.007, 5.793, 5.325], [4.013, 2.317, 5.325], [-2.007, 5.793, 5.325], [0.0, 2.317, 5.325], [0.024, 2.353, 7.782], [-1.937, 5.798, 7.78], [3.967, 2.222, 7.796], [1.931, 5.841, 7.799], [-3.993, 6.947, 8.454], [5.966, 3.442, 8.522], [2.041, 3.526, 8.654], [-0.03, 6.93, 8.92], [0.103, 0.091, 10.853], [5.91, 3.292, 10.947], [2.118, 3.669, 11.148], [-0.148, 6.802, 11.8], [6.08, 0.96, 11.803], [4.271, 4.868, 11.919], [-0.165, 4.29, 11.927], [1.895, 1.375, 11.961], [6.58, 0.767, 13.645], [4.802, 5.461, 13.746], [-0.629, 3.753, 13.76], [-0.215, 6.748, 13.875], [1.521, 1.615, 13.87], [4.359, 2.675, 14.164], [2.076, 4.661, 14.155], [2.637, 2.996, 14.779], [-0.384, 2.001, 14.936], [3.263, 6.176, 14.953], [-1.988, 6.782, 14.956], [-2.34, 4.054, 14.984], [5.074, 0.932, 15.041], [0.254, 5.121, 15.023], [0.366, 0.406, 16.327], [3.222, 1.231, 16.342], [0.862, 3.346, 16.321], [6.114, 2.354, 16.45], [1.554, 6.325, 16.426], [3.876, 4.436, 16.36], [-1.367, 5.313, 16.431], [2.065, 0.022, 17.667], [3.312, 5.985, 17.714], [0.359, 5.006, 17.682], [-0.121, 2.087, 17.682], [4.872, 0.956, 17.757], [5.498, 3.999, 17.724], [2.649, 3.007, 17.466], [-1.455, 5.322, 19.13], [3.716, 4.234, 18.93], [0.94, 3.42, 18.925], [0.386, 0.469, 18.986], [1.542, 6.202, 19.047], [5.664, 2.36, 19.154], [3.054, 1.398, 18.94], [1.449, 1.911, 20.319], [6.606, 0.722, 20.245], [-0.139, 6.812, 20.195], [-0.815, 3.429, 20.152], [4.04, 2.61, 20.39], [-3.389, 5.708, 20.215], [2.18, 4.513, 20.336], [1.941, 0.04, 21.535], [3.058, 6.017, 21.624], [0.234, 5.002, 21.534], [-0.314, 2.014, 21.651], [4.892, 1.055, 21.62], [5.405, 4.026, 21.521], [2.369, 3.036, 21.841], [0.756, 3.372, 23.114], [6.014, 2.392, 22.924], [3.075, 1.362, 22.96], [-1.467, 5.356, 22.862], [3.684, 4.319, 22.942], [0.217, 0.348, 22.945], [1.331, 6.317, 22.918]]}, "structure_relaxed_in_r2scan": {"lattice_angstrom": [[8.027, 0.0, 0.0], [-4.013, 6.951, 0.0], [-3.899, 2.906, 40.619]], "species": ["N", "N", "N", "N", "N", "N", "N", "Mo", "Mo", "Mo", "Mo", "Mo", "Mo", "Mo", "N", "N", "N", "N", "N", "N", "N", "Ge", "Ge", "Ge", "Ge", "Ge", "Ge", "Ge", "Ge", "Ge", "Ge", "Ge", "Ge", "Ge", "Ge", "Ge", "Ge", "Ge", "Ge", "Ge", "Ge", "Ge", "Ge", "Ge", "Ge", "Ge", "Ge", "Ge", "Ge", "Ge", "Ge", "Ge", "Ge", "Ge", "Ge", "Ge", "Ge", "Ge", "Ge", "Ge", "Ge", "Ge", "Ge", "Ge", "Ge", "Ge", "Ge", "Ge", "Ge", "Ge", "Ge", "Ge", "Ge", "Ge", "Ge", "Ge", "Ge", "Ge", "Ge", "Ge", "Ge", "Ge", "Ge", "Ge", "Ge", "N", "N", "N", "N", "N", "N", "N", "Mo", "Mo", "Mo", "Mo", "Mo", "Mo", "Mo", "N", "N", "N", "N", "N", "N", "N", "Mo", "Mo", "Mo", "Mo", "Mo", "Mo", "Mo", "N", "N", "N", "N", "N", "N", "N", "Mo", "Mo", "Mo", "Mo", "Mo", "Mo", "Mo", "N", "N", "N", "N", "N", "N", "N", "Mo", "Mo", "Mo", "Mo", "Mo", "Mo", "Mo"], "cartesian_positions_angstrom": [[4.782, 4.908, -16.408], [4.12, 2.138, -16.455], [-0.947, 2.998, -16.367], [-0.395, 5.848, -16.405], [1.339, 1.025, -16.406], [2.566, 6.813, -16.31], [1.867, 3.947, -16.369], [-0.181, 1.361, -14.979], [-2.297, 6.194, -14.999], [5.384, 3.527, -14.916], [3.214, 5.121, -14.909], [2.36, 2.474, -14.949], [0.112, 4.162, -14.896], [4.808, 0.292, -14.752], [3.072, 0.628, -14.23], [5.949, 1.617, -14.177], [1.412, 5.577, -13.818], [4.145, 6.638, -13.828], [-1.533, 4.803, -13.702], [3.741, 3.41, -13.679], [0.704, 2.633, -13.64], [1.805, 5.79, -11.924], [-1.753, 5.482, -11.886], [3.968, 2.659, -11.888], [0.239, 2.242, -11.82], [4.114, 6.73, -11.772], [3.942, 0.193, -11.154], [-1.856, 3.278, -10.948], [1.988, 3.585, -10.836], [4.039, 6.914, -8.888], [3.999, 0.057, -8.643], [6.036, 3.4, -8.513], [2.026, 3.49, -8.432], [6.096, 1.064, -7.794], [1.949, 1.121, -7.793], [4.056, 4.687, -7.783], [-0.018, 4.671, -7.784], [2.007, 1.158, -5.325], [0.0, 4.634, -5.325], [6.02, 1.158, -5.325], [4.013, 4.634, -5.325], [4.013, 2.317, -4.506], [2.007, 5.793, -4.506], [0.0, 2.317, -4.506], [-2.007, 5.793, -4.506], [4.013, 2.317, -2.048], [2.007, 5.793, -2.048], [0.0, 2.317, -2.048], [-2.007, 5.793, -2.048], [-2.007, 3.476, -1.229], [-4.013, 6.951, -1.229], [2.007, 3.476, -1.229], [0.0, 6.951, -1.229], [6.02, 3.476, 1.229], [4.013, 6.951, 1.229], [2.007, 3.476, 1.229], [0.0, 6.951, 1.229], [0.0, 4.634, 2.048], [2.007, 1.158, 2.048], [4.013, 4.634, 2.048], [6.02, 1.158, 2.048], [0.0, 4.634, 4.506], [2.007, 1.158, 4.506], [4.013, 4.634, 4.506], [6.02, 1.158, 4.506], [2.007, 5.793, 5.325], [4.013, 2.317, 5.325], [-2.007, 5.793, 5.325], [0.0, 2.317, 5.325], [0.015, 2.38, 7.785], [-1.96, 5.797, 7.784], [3.945, 2.251, 7.794], [1.923, 5.867, 7.796], [-4.006, 6.976, 8.435], [5.944, 3.449, 8.514], [2.028, 3.564, 8.653], [-0.052, 6.951, 8.875], [0.075, 0.13, 10.84], [5.881, 3.279, 10.948], [2.109, 3.729, 11.162], [-0.183, 6.812, 11.728], [6.043, 0.948, 11.812], [4.282, 4.908, 11.896], [-0.2, 4.32, 11.896], [1.884, 1.415, 11.896], [6.584, 0.78, 13.642], [4.799, 5.501, 13.682], [-0.646, 3.808, 13.719], [-0.236, 6.774, 13.826], [1.483, 1.613, 13.781], [4.356, 2.703, 14.216], [2.062, 4.681, 14.2], [2.614, 3.006, 14.715], [-0.358, 2.026, 14.875], [3.271, 6.219, 14.937], [-2.007, 6.808, 14.886], [-2.313, 4.149, 14.938], [5.056, 0.899, 14.996], [0.189, 5.18, 15.003], [0.331, 0.437, 16.298], [3.11, 1.272, 16.312], [0.862, 3.357, 16.304], [6.165, 2.402, 16.394], [1.486, 6.407, 16.451], [3.884, 4.57, 16.462], [-1.378, 5.347, 16.416], [2.005, 0.035, 17.616], [3.234, 6.143, 17.711], [0.36, 4.997, 17.664], [-0.088, 2.088, 17.63], [4.829, 1.206, 17.647], [5.509, 4.015, 17.672], [2.677, 3.056, 17.398], [-1.37, 5.241, 19.12], [3.786, 4.066, 18.984], [1.035, 3.321, 18.876], [0.38, 0.427, 18.941], [1.591, 5.976, 19.138], [5.756, 2.373, 19.102], [3.069, 1.34, 18.903], [1.524, 1.853, 20.318], [6.6, 0.718, 20.224], [-0.057, 6.83, 20.062], [-0.68, 3.371, 20.169], [4.119, 2.567, 20.36], [-3.406, 5.655, 20.149], [2.204, 4.383, 20.317], [2.001, -0.095, 21.581], [3.186, 5.871, 21.644], [0.271, 4.751, 21.644], [-0.305, 1.911, 21.638], [4.87, 0.809, 21.656], [5.402, 3.881, 21.592], [2.447, 2.884, 21.848], [0.836, 3.266, 23.164], [6.03, 2.249, 22.937], [3.154, 1.19, 22.993], [-1.43, 5.24, 22.884], [3.743, 4.228, 22.99], [0.316, 0.243, 22.939], [1.436, 6.179, 22.932]]}}, {"contact_face": "(111)", "contact_strains_percent": [0.3, 0.3], "area_angstrom2": 97.6, "formula": "Ge112Mo60N72", "electron_barrier_eV": 0.65, "hole_barrier_eV": 0.0, "interface_energy_J_per_m2": 0.25, "k_mesh": [4, 4, 1], "largest_force_eV_per_angstrom": 0.133, "relaxation_settled": true, "thickest_mixed_layer_angstrom": 0.0, "contact_atoms": 132, "contact_atoms_over_3.6_angstrom_from_the_semiconductors": 89, "structure_from_the_learned_potential": {"lattice_angstrom": [[-2.007, 10.427, 0.0], [-8.027, -6.951, 0.0], [0.179, -3.009, 40.129]], "species": ["N", "N", "N", "N", "N", "N", "N", "N", "N", "N", "N", "N", "Mo", "Mo", "Mo", "Mo", "Mo", "Mo", "Mo", "Mo", "Mo", "Mo", "Mo", "N", "N", "N", "N", "N", "N", "N", "N", "N", "N", "Mo", "N", "N", "Ge", "Ge", "Ge", "Ge", "Ge", "Ge", "Ge", "Ge", "Ge", "Ge", "Ge", "Ge", "Ge", "Ge", "Ge", "Ge", "Ge", "Ge", "Ge", "Ge", "Ge", "Ge", "Ge", "Ge", "Ge", "Ge", "Ge", "Ge", "Ge", "Ge", "Ge", "Ge", "Ge", "Ge", "Ge", "Ge", "Ge", "Ge", "Ge", "Ge", "Ge", "Ge", "Ge", "Ge", "Ge", "Ge", "Ge", "Ge", "Ge", "Ge", "Ge", "Ge", "Ge", "Ge", "Ge", "Ge", "Ge", "Ge", "Ge", "Ge", "Ge", "Ge", "Ge", "Ge", "Ge", "Ge", "Ge", "Ge", "Ge", "Ge", "Ge", "Ge", "Ge", "Ge", "Ge", "Ge", "Ge", "Ge", "Ge", "Ge", "Ge", "Ge", "Ge", "Ge", "Ge", "Ge", "Ge", "Ge", "Ge", "Ge", "Ge", "Ge", "Ge", "Ge", "Ge", "Ge", "Ge", "Ge", "Ge", "Ge", "Ge", "Ge", "Ge", "Ge", "Ge", "Ge", "Ge", "Ge", "Ge", "Ge", "Ge", "Ge", "N", "N", "Mo", "N", "N", "N", "N", "N", "N", "N", "N", "N", "N", "Mo", "Mo", "Mo", "Mo", "Mo", "Mo", "Mo", "Mo", "Mo", "Mo", "Mo", "N", "N", "N", "N", "N", "N", "N", "N", "N", "N", "N", "N", "Mo", "Mo", "Mo", "Mo", "Mo", "Mo", "Mo", "Mo", "Mo", "Mo", "Mo", "Mo", "N", "N", "N", "N", "N", "N", "N", "N", "N", "N", "N", "N", "Mo", "Mo", "Mo", "Mo", "Mo", "Mo", "Mo", "Mo", "Mo", "Mo", "Mo", "Mo", "N", "N", "N", "N", "N", "N", "N", "N", "N", "N", "N", "N", "Mo", "Mo", "Mo", "Mo", "Mo", "Mo", "Mo", "Mo", "Mo", "Mo", "Mo", "Mo"], "cartesian_positions_angstrom": [[-6.663, 3.502, -16.508], [-7.711, 0.691, -16.525], [-9.709, 3.019, -16.547], [-3.426, 4.064, -16.333], [-2.608, -1.293, -16.429], [-5.503, -1.748, -16.431], [-5.62, 6.569, -16.432], [-8.74, -2.358, -16.342], [-1.296, 2.009, -16.491], [-6.662, -4.573, -16.157], [-2.594, 6.97, -16.169], [-4.772, 1.326, -16.31], [-2.962, 8.888, -15.147], [-6.831, 5.212, -15.201], [-6.132, -0.052, -15.197], [-6.996, -2.687, -15.109], [-2.951, 0.612, -15.121], [-8.726, -0.613, -15.087], [-8.222, -5.932, -15.03], [-4.075, 5.715, -15.071], [-5.047, 3.19, -15.062], [-1.974, 3.234, -14.926], [-3.962, -2.318, -14.827], [-4.322, -0.578, -14.192], [-4.316, 7.588, -14.129], [-5.285, -3.412, -14.13], [-8.361, 4.148, -14.15], [-9.4, 1.142, -14.121], [-6.267, 1.775, -14.132], [-8.317, -4.135, -13.868], [-2.228, 5.209, -13.982], [-1.478, -0.133, -13.79], [-7.088, -1.154, -13.758], [-8.003, 2.355, -13.969], [-3.444, 2.313, -13.879], [-5.408, 4.881, -13.748], [-8.036, -4.484, -11.985], [-2.098, 5.661, -12.118], [-1.883, -0.891, -11.988], [-6.283, -1.154, -11.962], [-5.861, 5.57, -11.961], [-3.895, 2.272, -11.979], [-8.026, 2.317, -11.512], [-5.921, -3.516, -11.252], [-3.968, 7.052, -11.302], [-4.101, -0.04, -11.241], [-2.006, 3.481, -11.001], [-7.984, -6.772, -10.951], [-8.212, -0.062, -10.97], [-5.896, 3.364, -10.936], [-5.983, -3.488, -8.738], [-3.998, 6.983, -8.767], [-4.036, -0.018, -8.73], [-2.002, 3.481, -8.573], [-0.012, 0.056, -8.53], [-8.071, -0.044, -8.542], [-5.957, 3.462, -8.518], [-3.998, -2.322, -7.832], [-2.036, 8.126, -7.784], [-7.993, 4.656, -7.782], [-6.021, 1.119, -7.785], [-2.063, 1.158, -7.78], [-7.986, -2.365, -7.78], [-3.981, 4.697, -7.78], [-8.027, -2.317, -5.325], [-2.007, 8.11, -5.325], [-6.02, 1.158, -5.325], [-8.027, 4.634, -5.325], [-2.007, 1.158, -5.325], [-4.013, 4.634, -5.325], [-4.013, -2.317, -5.325], [-6.02, -1.158, -4.506], [-8.027, 2.317, -4.506], [-4.013, 2.317, -4.506], [-6.02, 5.793, -4.506], [-8.027, -4.634, -4.506], [-2.007, 5.793, -4.506], [-2.007, -1.158, -4.506], [-6.02, -1.158, -2.048], [-8.027, 2.317, -2.048], [-4.013, 2.317, -2.048], [-6.02, 5.793, -2.048], [-8.027, -4.634, -2.048], [-2.007, 5.793, -2.048], [-2.007, -1.158, -2.048], [-4.013, 0.0, -1.229], [-6.02, 3.476, -1.229], [-2.007, 3.476, -1.229], [-4.013, 6.951, -1.229], [-6.02, -3.476, -1.229], [-8.027, 0.0, -1.229], [-2.007, 10.427, -1.229], [-4.013, 0.0, 1.229], [-6.02, 3.476, 1.229], [-2.007, 3.476, 1.229], [-4.013, 6.951, 1.229], [-6.02, -3.476, 1.229], [-8.027, 0.0, 1.229], [0.0, 0.0, 1.229], [-2.007, 1.158, 2.048], [-4.013, 4.634, 2.048], [-8.027, -2.317, 2.048], [-2.007, 8.11, 2.048], [-4.013, -2.317, 2.048], [-6.02, 1.158, 2.048], [-8.027, 4.634, 2.048], [-2.007, 1.158, 4.506], [-4.013, 4.634, 4.506], [-8.027, -2.317, 4.506], [-2.007, 8.11, 4.506], [-4.013, -2.317, 4.506], [-6.02, 1.158, 4.506], [-8.027, 4.634, 4.506], [-8.027, -4.634, 5.325], [-2.007, 5.793, 5.325], [-6.02, -1.158, 5.325], [-8.027, 2.317, 5.325], [-2.007, -1.158, 5.325], [-4.013, 2.317, 5.325], [-6.02, 5.793, 5.325], [-7.972, -4.623, 7.777], [-2.052, -1.107, 7.777], [-8.066, 2.258, 7.778], [-4.045, 2.296, 7.784], [-1.978, 5.77, 7.789], [-6.031, 5.822, 7.782], [-6.018, -1.145, 7.833], [-1.996, 3.412, 8.549], [-6.086, 3.478, 8.527], [-3.983, 6.991, 8.519], [-10.047, 3.481, 8.559], [-4.037, 0.023, 8.762], [-5.998, -3.448, 8.731], [-8.031, -0.033, 8.747], [-2.052, 3.267, 10.978], [-6.152, 3.566, 10.946], [-3.881, 6.995, 10.935], [-10.055, 3.486, 10.983], [-4.065, 0.072, 11.29], [-5.955, -3.411, 11.238], [-8.039, -0.092, 11.263], [-4.024, 4.62, 11.499], [-1.945, 0.997, 12.139], [-8.178, -2.554, 11.984], [-6.152, 1.374, 12.008], [-3.768, -2.302, 11.968], [-8.156, 4.694, 11.93], [-1.941, 8.198, 11.946], [-8.588, -3.285, 13.791], [-1.631, 0.638, 14.017], [-4.045, 4.624, 13.959], [-6.62, 2.109, 13.822], [-2.958, -2.275, 13.766], [-8.603, 4.641, 13.824], [-1.779, 8.634, 13.839], [-3.67, 2.815, 14.165], [-5.774, 5.216, 14.126], [-2.689, 5.854, 14.119], [-7.712, -0.556, 14.161], [-5.748, -2.842, 14.175], [-4.73, -0.006, 14.208], [-6.088, -1.141, 14.845], [0.251, -0.035, 14.973], [-1.824, 2.476, 15.11], [-7.211, -4.025, 15.116], [-3.33, 7.62, 15.052], [-7.087, 3.816, 15.021], [-2.984, -0.714, 15.118], [-8.105, 1.364, 14.988], [-5.098, 1.77, 15.267], [-9.061, -1.872, 15.21], [-5.957, 7.054, 15.193], [-3.189, 1.15, 16.343], [-1.455, 7.005, 16.157], [-7.393, 5.726, 16.18], [-8.36, 2.87, 16.519], [-3.188, 9.338, 16.39], [-7.293, -2.262, 16.435], [-6.598, 0.504, 16.393], [-4.53, -1.64, 16.434], [-8.316, -5.4, 16.421], [-5.499, 3.633, 16.464], [-4.333, 6.376, 16.501], [-2.463, 4.044, 16.496], [-4.733, 8.222, 17.288], [-3.895, 2.789, 17.492], [-4.793, 0.236, 17.469], [-5.719, -3.103, 17.593], [-8.452, 4.747, 17.72], [-5.837, 5.309, 17.666], [-6.448, 2.208, 17.59], [-7.991, -0.55, 17.63], [-8.726, -3.525, 17.335], [-1.627, 0.541, 17.8], [-9.638, 1.511, 17.686], [-2.575, 5.889, 17.612], [-3.237, 7.591, 18.855], [-2.087, 2.448, 18.763], [-3.223, -0.64, 18.763], [-6.003, 7.236, 18.798], [-6.956, 3.886, 18.957], [-3.976, 4.628, 18.745], [-4.999, 1.69, 19.055], [-6.115, -1.152, 18.648], [-7.192, -4.033, 18.88], [-9.841, 3.384, 18.808], [-7.931, 1.193, 18.95], [-9.059, -1.948, 18.936], [-4.658, -1.669, 20.152], [-5.115, 3.598, 20.209], [-6.308, 0.326, 20.216], [-7.232, -2.21, 20.158], [-8.543, -5.374, 19.972], [-7.328, 5.817, 19.873], [-8.305, 2.836, 20.36], [-9.482, -0.023, 19.782], [-2.422, 4.034, 20.267], [-3.094, 1.038, 20.01], [-3.453, 9.464, 19.952], [-4.648, 6.23, 19.949], [-4.792, 8.137, 21.152], [-3.725, 2.603, 21.334], [-4.561, 0.029, 21.43], [-5.709, -3.095, 21.397], [-8.695, 4.782, 21.138], [-5.813, 5.207, 21.406], [-6.527, 2.204, 21.308], [-7.981, -0.551, 21.317], [-8.602, -3.549, 21.219], [-1.686, 0.548, 21.496], [-9.898, 1.635, 21.194], [-2.85, 5.944, 21.212], [-6.172, -1.179, 22.358], [-7.222, 3.877, 22.507], [-8.17, 1.313, 22.506], [-9.325, -1.872, 22.48], [-1.992, 2.478, 22.542], [-7.107, -4.158, 22.777], [-9.822, 3.431, 22.428], [-3.291, 7.568, 22.662], [-3.906, 4.483, 22.443], [-4.981, 1.666, 22.86], [-2.985, -0.841, 22.752], [-5.918, 7.071, 22.668]]}, "structure_relaxed_in_r2scan": {"lattice_angstrom": [[-2.007, 10.427, 0.0], [-8.027, -6.951, 0.0], [0.171, -3.08, 40.062]], "species": ["N", "N", "N", "N", "N", "N", "N", "N", "N", "N", "N", "N", "Mo", "Mo", "Mo", "Mo", "Mo", "Mo", "Mo", "Mo", "Mo", "Mo", "Mo", "N", "N", "N", "N", "N", "N", "N", "N", "N", "N", "Mo", "N", "N", "Ge", "Ge", "Ge", "Ge", "Ge", "Ge", "Ge", "Ge", "Ge", "Ge", "Ge", "Ge", "Ge", "Ge", "Ge", "Ge", "Ge", "Ge", "Ge", "Ge", "Ge", "Ge", "Ge", "Ge", "Ge", "Ge", "Ge", "Ge", "Ge", "Ge", "Ge", "Ge", "Ge", "Ge", "Ge", "Ge", "Ge", "Ge", "Ge", "Ge", "Ge", "Ge", "Ge", "Ge", "Ge", "Ge", "Ge", "Ge", "Ge", "Ge", "Ge", "Ge", "Ge", "Ge", "Ge", "Ge", "Ge", "Ge", "Ge", "Ge", "Ge", "Ge", "Ge", "Ge", "Ge", "Ge", "Ge", "Ge", "Ge", "Ge", "Ge", "Ge", "Ge", "Ge", "Ge", "Ge", "Ge", "Ge", "Ge", "Ge", "Ge", "Ge", "Ge", "Ge", "Ge", "Ge", "Ge", "Ge", "Ge", "Ge", "Ge", "Ge", "Ge", "Ge", "Ge", "Ge", "Ge", "Ge", "Ge", "Ge", "Ge", "Ge", "Ge", "Ge", "Ge", "Ge", "Ge", "Ge", "Ge", "Ge", "Ge", "Ge", "N", "N", "Mo", "N", "N", "N", "N", "N", "N", "N", "N", "N", "N", "Mo", "Mo", "Mo", "Mo", "Mo", "Mo", "Mo", "Mo", "Mo", "Mo", "Mo", "N", "N", "N", "N", "N", "N", "N", "N", "N", "N", "N", "N", "Mo", "Mo", "Mo", "Mo", "Mo", "Mo", "Mo", "Mo", "Mo", "Mo", "Mo", "Mo", "N", "N", "N", "N", "N", "N", "N", "N", "N", "N", "N", "N", "Mo", "Mo", "Mo", "Mo", "Mo", "Mo", "Mo", "Mo", "Mo", "Mo", "Mo", "Mo", "N", "N", "N", "N", "N", "N", "N", "N", "N", "N", "N", "N", "Mo", "Mo", "Mo", "Mo", "Mo", "Mo", "Mo", "Mo", "Mo", "Mo", "Mo", "Mo"], "cartesian_positions_angstrom": [[-6.597, 3.515, -16.49], [-7.693, 0.772, -16.526], [-9.754, 3.027, -16.519], [-3.41, 4.012, -16.238], [-2.512, -1.212, -16.344], [-5.503, -1.731, -16.434], [-5.539, 6.59, -16.42], [-8.555, -2.408, -16.288], [-1.316, 2.003, -16.32], [-6.58, -4.602, -16.152], [-2.611, 6.991, -16.219], [-4.736, 1.325, -16.304], [-2.817, 8.961, -14.99], [-6.727, 5.224, -15.157], [-6.16, -0.059, -15.183], [-6.903, -2.699, -15.079], [-2.976, 0.644, -15.077], [-8.769, -0.562, -15.103], [-8.129, -6.012, -14.901], [-4.054, 5.72, -15.019], [-5.019, 3.214, -14.993], [-2.021, 3.236, -14.786], [-3.894, -2.288, -14.783], [-4.344, -0.579, -14.201], [-4.299, 7.622, -14.084], [-5.241, -3.401, -14.126], [-8.28, 4.212, -14.098], [-9.397, 1.104, -14.054], [-6.314, 1.787, -14.134], [-8.321, -4.093, -13.837], [-2.197, 5.234, -13.934], [-1.518, -0.095, -13.694], [-7.094, -1.161, -13.75], [-8.007, 2.392, -13.93], [-3.47, 2.293, -13.79], [-5.361, 4.877, -13.659], [-8.045, -4.465, -11.959], [-2.108, 5.694, -12.066], [-1.907, -0.886, -11.928], [-6.299, -1.16, -11.954], [-5.845, 5.579, -11.92], [-3.915, 2.278, -11.904], [-8.042, 2.321, -11.462], [-5.913, -3.514, -11.273], [-3.978, 7.064, -11.273], [-4.119, -0.047, -11.241], [-2.014, 3.501, -10.969], [-7.997, -6.769, -10.934], [-8.206, -0.06, -10.959], [-5.921, 3.382, -10.907], [-5.992, -3.486, -8.728], [-4.005, 6.986, -8.729], [-4.051, -0.023, -8.71], [-2.009, 3.481, -8.538], [-0.018, 0.07, -8.511], [-8.084, -0.044, -8.531], [-5.964, 3.454, -8.493], [-4.007, -2.326, -7.829], [-2.039, 8.131, -7.782], [-7.995, 4.658, -7.78], [-6.029, 1.113, -7.78], [-2.069, 1.155, -7.774], [-7.991, -2.362, -7.774], [-3.989, 4.691, -7.77], [-8.027, -2.317, -5.325], [-2.007, 8.11, -5.325], [-6.02, 1.158, -5.325], [-8.027, 4.634, -5.325], [-2.007, 1.158, -5.325], [-4.013, 4.634, -5.325], [-4.013, -2.317, -5.325], [-6.02, -1.158, -4.506], [-8.027, 2.317, -4.506], [-4.013, 2.317, -4.506], [-6.02, 5.793, -4.506], [-8.027, -4.634, -4.506], [-2.007, 5.793, -4.506], [-2.007, -1.158, -4.506], [-6.02, -1.158, -2.048], [-8.027, 2.317, -2.048], [-4.013, 2.317, -2.048], [-6.02, 5.793, -2.048], [-8.027, -4.634, -2.048], [-2.007, 5.793, -2.048], [-2.007, -1.158, -2.048], [-4.013, 0.0, -1.229], [-6.02, 3.476, -1.229], [-2.007, 3.476, -1.229], [-4.013, 6.951, -1.229], [-6.02, -3.476, -1.229], [-8.027, 0.0, -1.229], [-2.007, 10.427, -1.229], [-4.013, 0.0, 1.229], [-6.02, 3.476, 1.229], [-2.007, 3.476, 1.229], [-4.013, 6.951, 1.229], [-6.02, -3.476, 1.229], [-8.027, 0.0, 1.229], [0.0, 0.0, 1.229], [-2.007, 1.158, 2.048], [-4.013, 4.634, 2.048], [-8.027, -2.317, 2.048], [-2.007, 8.11, 2.048], [-4.013, -2.317, 2.048], [-6.02, 1.158, 2.048], [-8.027, 4.634, 2.048], [-2.007, 1.158, 4.506], [-4.013, 4.634, 4.506], [-8.027, -2.317, 4.506], [-2.007, 8.11, 4.506], [-4.013, -2.317, 4.506], [-6.02, 1.158, 4.506], [-8.027, 4.634, 4.506], [-8.027, -4.634, 5.325], [-2.007, 5.793, 5.325], [-6.02, -1.158, 5.325], [-8.027, 2.317, 5.325], [-2.007, -1.158, 5.325], [-4.013, 2.317, 5.325], [-6.02, 5.793, 5.325], [-7.97, -4.627, 7.769], [-2.048, -1.112, 7.77], [-8.057, 2.262, 7.772], [-4.041, 2.298, 7.783], [-1.972, 5.764, 7.792], [-6.02, 5.824, 7.783], [-6.013, -1.144, 7.825], [-1.986, 3.398, 8.539], [-6.08, 3.479, 8.51], [-3.966, 6.991, 8.506], [-10.042, 3.475, 8.528], [-4.034, 0.024, 8.735], [-5.99, -3.449, 8.696], [-8.021, -0.033, 8.716], [-2.034, 3.26, 10.973], [-6.146, 3.572, 10.933], [-3.887, 6.994, 10.928], [-10.059, 3.466, 10.959], [-4.072, 0.073, 11.287], [-5.941, -3.411, 11.22], [-8.027, -0.107, 11.258], [-4.007, 4.613, 11.432], [-1.95, 0.977, 12.11], [-8.142, -2.563, 11.938], [-6.154, 1.374, 11.97], [-3.776, -2.296, 11.934], [-8.164, 4.699, 11.876], [-1.924, 8.175, 11.923], [-8.527, -3.309, 13.726], [-1.617, 0.622, 13.972], [-4.044, 4.593, 13.899], [-6.626, 2.086, 13.775], [-2.976, -2.278, 13.71], [-8.576, 4.623, 13.76], [-1.752, 8.617, 13.795], [-3.663, 2.819, 14.165], [-5.753, 5.19, 14.094], [-2.654, 5.822, 14.08], [-7.724, -0.615, 14.07], [-5.737, -2.861, 14.141], [-4.701, -0.015, 14.112], [-6.069, -1.125, 14.682], [0.287, -0.077, 14.902], [-1.773, 2.476, 15.07], [-7.139, -4.094, 15.066], [-3.361, 7.599, 15.024], [-7.134, 3.776, 14.943], [-2.974, -0.704, 15.062], [-8.097, 1.345, 14.94], [-5.076, 1.716, 15.247], [-9.117, -1.933, 15.082], [-5.913, 7.026, 15.136], [-3.184, 1.159, 16.323], [-1.45, 6.99, 16.136], [-7.33, 5.675, 16.213], [-8.33, 2.82, 16.451], [-3.212, 9.28, 16.37], [-7.468, -2.222, 16.315], [-6.548, 0.429, 16.305], [-4.565, -1.704, 16.345], [-8.259, -5.461, 16.368], [-5.511, 3.538, 16.375], [-4.353, 6.324, 16.476], [-2.376, 4.043, 16.469], [-4.78, 8.17, 17.181], [-3.904, 2.747, 17.449], [-4.762, 0.179, 17.393], [-5.975, -3.104, 17.357], [-8.409, 4.692, 17.691], [-5.801, 5.192, 17.671], [-6.413, 2.129, 17.527], [-8.027, -0.529, 17.58], [-8.676, -3.643, 17.313], [-1.64, 0.512, 17.771], [-9.688, 1.478, 17.646], [-2.55, 5.895, 17.595], [-3.253, 7.542, 18.813], [-2.055, 2.397, 18.74], [-3.192, -0.697, 18.723], [-6.18, 7.096, 18.664], [-6.918, 3.803, 18.937], [-3.958, 4.556, 18.697], [-4.963, 1.641, 18.987], [-6.13, -1.189, 18.627], [-7.094, -4.099, 18.867], [-9.844, 3.36, 18.778], [-7.934, 1.157, 18.89], [-9.016, -1.939, 18.847], [-4.676, -1.71, 20.095], [-5.046, 3.523, 20.203], [-6.311, 0.27, 20.191], [-7.2, -2.24, 20.147], [-8.565, -5.446, 19.931], [-7.262, 5.686, 19.842], [-8.29, 2.763, 20.334], [-9.474, -0.047, 19.727], [-2.443, 4.06, 20.222], [-3.07, 0.981, 19.99], [-3.438, 9.424, 19.898], [-4.68, 6.186, 19.843], [-4.809, 8.063, 21.079], [-3.529, 2.633, 21.38], [-4.534, 0.009, 21.329], [-5.694, -3.153, 21.296], [-8.724, 4.65, 21.163], [-5.772, 5.15, 21.346], [-6.489, 2.186, 21.272], [-7.942, -0.604, 21.264], [-8.672, -3.626, 21.162], [-1.645, 0.471, 21.46], [-9.876, 1.583, 21.158], [-2.852, 5.911, 21.138], [-6.127, -1.226, 22.332], [-7.235, 3.798, 22.454], [-8.123, 1.233, 22.464], [-9.327, -1.923, 22.421], [-1.748, 2.388, 22.657], [-7.089, -4.114, 22.742], [-9.783, 3.27, 22.452], [-3.328, 7.542, 22.56], [-3.91, 4.519, 22.369], [-4.946, 1.63, 22.88], [-2.984, -0.928, 22.676], [-5.866, 7.041, 22.635]]}}], "notes_on_the_results": {"notes": ["at this strain the contact's ideal crystal is unstable, and distorts in the cell as it does in the bulk; the interface energy is rough, since a thin film needn't distort just as that bulk does, and each 0.03 eV an atom between them is worth about 0.3 J/m², or 59% of the interface energy", "at hole barriers under 0.02 eV the Fermi level is inside r²SCAN's own valence band, whose holes may hold the barrier up", "the search could add or remove atoms at the chemical potentials given, as if from a reservoir, and the interface energy includes what that gained; had the two crystals been their only source, with pure elements left over, the same cells would give 0.64 J/m², or less if those elements reacted in turn", "the learned potential has this contact's own cell up to 44% from r²SCAN's, so its choice of cells is less sure"]}, "run_times": ["structure search with the learned potential PET-MAD, 3 runs (141 to 244 atoms): 730 to 827 s each on 16 vCPUs (AMD EPYC).", "r²SCAN relaxation in our DFT code, 2 runs (141 atoms): 251 to 260 s each on 16 vCPUs (AMD EPYC).", "r²SCAN single point in our DFT code (141 atoms): 588 s on 16 vCPUs (AMD EPYC).", "r²SCAN single point in our DFT code (141 atoms): 164 s on 16 vCPUs (AMD EPYC).", "r²SCAN relaxation in our DFT code (244 atoms): 1,034 s on 60 vCPUs (AMD EPYC).", "r²SCAN single point in our DFT code (244 atoms): 334 s on 60 vCPUs (AMD EPYC).", "r²SCAN single points of the bulk references in our DFT code (2 atoms): 6 s on 16 vCPUs (AMD EPYC).", "relaxation of the strained bulk contact with the learned potential PET-MAD, 3 runs (2 atoms): 10 s each on 4 vCPUs (AMD EPYC).", "relaxations of a shaken bulk supercell with the learned potential PET-MAD, 3 runs (56 to 96 atoms): 56 to 128 s each on 16 vCPUs (AMD EPYC).", "r²SCAN relaxation of a bulk supercell of the contact in our DFT code, 3 runs (56 to 96 atoms): 146 to 289 s each on 16 vCPUs (AMD EPYC, Intel Xeon).", "r²SCAN single point of a bulk supercell of the contact in our DFT code, 6 runs (56 to 96 atoms): 58 to 244 s each on 16 vCPUs (AMD EPYC, Intel Xeon)."]}